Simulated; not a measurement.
{"material": "amorphous HfSiO₄ on Si₃Ge", "family": "amorphous insulators on silicon, germanium and other cubic channels", "design": {"channel": "Si3Ge", "host": "Si", "guest": "Hf", "share": 0.5, "nitrogen": 0}, "what": "one cell of amorphous HfSiO₄", "formula": "Hf18O72Si18", "method": "Quenched from the melt with the learned potential PET-MAD, which also gave the vibrations, and relaxed with its cell in r²SCAN (our DFT code). The gap with vibrations is from one snapshot, so its difference from the gap at rest is noisy. A gap is at Γ. It passes over one filled level for every 20 anions, and up to as many empty ones that are spread over fewer than ten atoms. The optical permittivity is from r²SCAN in VASP.", "check_against_measurements": {"summary": "This method failed its check, against internal photoemission from one group on 12 channels and photoemission from seven groups on silicon. Between channels, a change in the insulator's conduction edge over the channel's valence edge was 0.68 eV off (root mean square), where 0.5 was allowed and predicting no change gives 0.70. A change of insulator was 0.69 eV off for electrons, against 0.64, and 0.87 for holes, against 0.92. Without silica, both were about twice as far off as predicting no change. Against internal photoemission, the conduction edges of insulators other than silica lay 0.5 eV too low on silicon, on average, and 0.5 eV too high on germanium. Barriers for holes were 0.7 eV too high on average, and Al₂O₃'s and HfO₂'s on silicon 0.9 to 2.3 eV too high. Nine of the alloy channels weren't compared, SiGe among them. The channel's gap, which the barrier for electrons subtracts, is unchecked, as are the density, the permittivity and the bonds.", "properties": {}}, "caveats": ["By our own rule, a cell is partly crystallised if its cations' strongest Bragg peak is over half a perfect crystal's. Glassy ones have 0.15 to 0.4 of it, and some lie between.", "The hybrid's gaps of these glasses can miss those of real films by about 2 eV either way. Silica's is 9.9 eV against a measured 8.9 (Afanas'ev and Stesmans, 2000)."], "quench_ps": 13.8, "partly_crystallised": false, "density_g_cm3": 5.406, "optical_permittivity_zz": 3.015, "gap_ev": {"r2scan": 5.125, "hse06": 6.251, "dielectric_dependent_pbe0": 7.815, "dielectric_dependent_pbe0_with_vibrations": 7.986}, "cations": {"Hf": {"anions_around": 5.944, "median_bond_angstrom": 2.087}, "Si": {"anions_around": 4.0, "median_bond_angstrom": 1.622}}, "largest_force_left_ev_angstrom": 0.033, "structure_from_learned_potential": {"lattice_angstrom": [[11.573, 0.0, 0.0], [0.0, 11.573, 0.0], [0.0, 0.0, 11.573]], "sites_fractional": [["Si", 0.6299, 0.6557, 0.2128], ["Hf", 0.8896, 0.6037, 0.1482], ["Si", 0.8905, 0.4114, 0.3943], ["O", 0.3202, 0.7864, 0.4408], ["Hf", 0.976, 0.0246, 0.6735], ["O", 0.6326, 0.5164, 0.2176], ["Hf", 0.6703, 0.639, 0.68], ["O", 0.7465, 0.1012, 0.5188], ["O", 0.7158, 0.5563, 0.8199], ["O", 0.1907, 0.8932, 0.8958], ["O", 0.5584, 0.764, 0.706], ["Si", 0.5539, 0.8805, 0.6291], ["O", 0.5282, 0.1888, 0.7716], ["O", 0.9483, 0.0321, 0.2678], ["O", 0.7263, 0.2118, 0.2773], ["O", 0.0589, 0.3559, 0.7236], ["O", 0.2744, 0.1444, 0.1534], ["O", 0.6093, 0.9872, 0.7064], ["Hf", 0.2111, 0.2419, 0.0161], ["Si", 0.2796, 0.6553, 0.4238], ["Hf", 0.3143, 0.2685, 0.2707], ["Hf", 0.971, 0.0747, 0.9954], ["O", 0.8639, 0.2077, 0.002], ["O", 0.1437, 0.0233, 0.7142], ["Si", 0.7382, 0.2319, 0.9513], ["O", 0.8091, 0.7694, 0.7746], ["O", 0.504, 0.0934, 0.0275], ["Hf", 0.8075, 0.8665, 0.9174], ["Si", 0.3447, 0.4335, 0.5233], ["O", 0.6234, 0.8588, 0.5117], ["O", 0.5868, 0.6966, 0.0821], ["O", 0.626, 0.8996, 0.1637], ["O", 0.4206, 0.915, 0.5995], ["O", 0.5526, 0.7211, 0.3084], ["O", 0.7627, 0.7082, 0.2338], ["Si", 0.6402, 0.3995, 0.517], ["O", 0.8075, 0.5109, 0.0308], ["Si", 0.0622, 0.434, 0.8457], ["O", 0.398, 0.284, 0.9756], ["Si", 0.568, 0.8341, 0.0549], ["Si", 0.2164, 0.0145, 0.832], ["O", 0.9186, 0.8801, 0.6103], ["O", 0.2447, 0.0013, 0.4934], ["O", 0.067, 0.1823, 0.1032], ["O", 0.5485, 0.3562, 0.4168], ["Si", 0.5005, 0.2271, 0.0585], ["Si", 0.1583, 0.1096, 0.4895], ["O", 0.3109, 0.7025, 0.8136], ["O", 0.1899, 0.2126, 0.5774], ["O", 0.3134, 0.3648, 0.4079], ["O", 0.2889, 0.5875, 0.9924], ["Si", 0.3547, 0.9176, 0.4752], ["O", 0.6092, 0.5214, 0.5745], ["O", 0.1731, 0.9092, 0.2687], ["O", 0.9368, 0.9733, 0.853], ["O", 0.671, 0.3092, 0.6166], ["O", 0.7546, 0.9542, 0.3309], ["O", 0.1843, 0.1659, 0.3595], ["O", 0.6305, 0.8862, 0.9359], ["O", 0.3984, 0.4895, 0.8183], ["O", 0.0243, 0.0775, 0.5077], ["Hf", 0.8349, 0.1243, 0.3753], ["O", 0.8985, 0.4884, 0.2783], ["O", 0.7478, 0.4133, 0.4203], ["Hf", 0.5922, 0.8844, 0.3457], ["Si", 0.2926, 0.5706, 0.8499], ["Hf", 0.0706, 0.5505, 0.5962], ["O", 0.8338, 0.9834, 0.0573], ["O", 0.1606, 0.5313, 0.8052], ["O", 0.0492, 0.5613, 0.1085], ["O", 0.924, 0.2765, 0.3872], ["O", 0.6963, 0.1197, 0.8771], ["O", 0.4232, 0.3638, 0.6138], ["Hf", 0.2917, 0.7823, 0.9646], ["Si", 0.7999, 0.4768, 0.896], ["Hf", 0.2076, 0.5534, 0.1433], ["O", 0.1507, 0.112, 0.9155], ["O", 0.2427, 0.3759, 0.1604], ["O", 0.267, 0.613, 0.291], ["O", 0.0645, 0.947, 0.0899], ["O", 0.9596, 0.4719, 0.5013], ["O", 0.9844, 0.7751, 0.2197], ["O", 0.8684, 0.1488, 0.7117], ["O", 0.4334, 0.8551, 0.0206], ["O", 0.9349, 0.4862, 0.8491], ["O", 0.1884, 0.7474, 0.1051], ["Hf", 0.7035, 0.1517, 0.6744], ["Hf", 0.1148, 0.067, 0.2273], ["Hf", 0.5265, 0.0375, 0.8653], ["Si", 0.1818, 0.3111, 0.6711], ["O", 0.1135, 0.3702, 0.9552], ["O", 0.2631, 0.2801, 0.7796], ["O", 0.2178, 0.4321, 0.6], ["O", 0.1543, 0.6382, 0.4848], ["O", 0.4436, 0.9656, 0.3772], ["O", 0.8515, 0.7598, 0.0374], ["Hf", 0.6336, 0.3513, 0.2699], ["Hf", 0.4272, 0.3244, 0.7809], ["O", 0.6344, 0.275, 0.045], ["O", 0.7501, 0.3468, 0.8712], ["Hf", 0.8373, 0.8824, 0.1973], ["O", 0.3558, 0.0299, 0.8313], ["Si", 0.8881, 0.7541, 0.6573], ["Si", 0.1029, 0.836, 0.1731], ["O", 0.0027, 0.6779, 0.6805], ["O", 0.4789, 0.2717, 0.1955], ["O", 0.8016, 0.6776, 0.579], ["O", 0.3669, 0.5677, 0.4948]]}, "structure_after_r2scan": {"lattice_angstrom": [[11.425, -0.181, -0.366], [-0.181, 11.407, 0.082], [-0.366, 0.082, 11.493]], "sites_fractional": [["Si", 0.6227, 0.6555, 0.2212], ["Hf", 0.8752, 0.5934, 0.1388], ["Si", 0.8864, 0.4052, 0.3882], ["O", 0.3464, 0.8015, 0.4414], ["Hf", 0.958, 0.0229, 0.6711], ["O", 0.6088, 0.5162, 0.2293], ["Hf", 0.6582, 0.6338, 0.6659], ["O", 0.8127, 0.1013, 0.5772], ["O", 0.6995, 0.5359, 0.805], ["O", 0.184, 0.8925, 0.8876], ["O", 0.5552, 0.7655, 0.6951], ["Si", 0.5655, 0.8928, 0.6335], ["O", 0.5341, 0.1928, 0.7842], ["O", 0.9458, 0.0373, 0.2628], ["O", 0.7308, 0.1975, 0.3051], ["O", 0.0515, 0.3654, 0.7064], ["O", 0.2769, 0.1508, 0.1558], ["O", 0.6309, 0.9922, 0.7217], ["Hf", 0.2098, 0.2487, 0.0128], ["Si", 0.2929, 0.6709, 0.428], ["Hf", 0.3308, 0.2729, 0.2778], ["Hf", 0.958, 0.0783, 0.966], ["O", 0.8605, 0.2026, 0.0352], ["O", 0.1323, 0.0273, 0.7041], ["Si", 0.7385, 0.2297, 0.9725], ["O", 0.7963, 0.7515, 0.7536], ["O", 0.5071, 0.0923, 0.0305], ["Hf", 0.8015, 0.8403, 0.9056], ["Si", 0.3464, 0.4421, 0.5262], ["O", 0.6308, 0.8806, 0.5161], ["O", 0.5709, 0.6958, 0.0885], ["O", 0.6375, 0.9021, 0.165], ["O", 0.4359, 0.944, 0.6035], ["O", 0.5585, 0.7315, 0.3152], ["O", 0.7631, 0.7007, 0.2273], ["Si", 0.6364, 0.3821, 0.5161], ["O", 0.8001, 0.4857, 0.0202], ["Si", 0.0574, 0.4408, 0.8313], ["O", 0.3995, 0.2842, 0.9757], ["Si", 0.5651, 0.8345, 0.057], ["Si", 0.2091, 0.0179, 0.8252], ["O", 0.9124, 0.874, 0.5974], ["O", 0.2482, 0.0071, 0.4956], ["O", 0.0666, 0.1836, 0.0856], ["O", 0.5508, 0.3334, 0.4069], ["Si", 0.5019, 0.2267, 0.0633], ["Si", 0.1573, 0.1115, 0.4852], ["O", 0.3209, 0.7099, 0.8211], ["O", 0.1826, 0.2196, 0.5723], ["O", 0.3121, 0.3799, 0.4057], ["O", 0.2771, 0.5893, 0.9946], ["Si", 0.3655, 0.9384, 0.4759], ["O", 0.5992, 0.5048, 0.5652], ["O", 0.1704, 0.9112, 0.264], ["O", 0.9299, 0.9403, 0.8387], ["O", 0.673, 0.2915, 0.6183], ["O", 0.7626, 0.9545, 0.3483], ["O", 0.1865, 0.1697, 0.3563], ["O", 0.6231, 0.8746, 0.9349], ["O", 0.3958, 0.4912, 0.8263], ["O", 0.0225, 0.0701, 0.4966], ["Hf", 0.8561, 0.115, 0.3981], ["O", 0.8406, 0.4449, 0.2559], ["O", 0.7529, 0.4049, 0.4379], ["Hf", 0.5921, 0.8988, 0.3486], ["Si", 0.2934, 0.5753, 0.8533], ["Hf", 0.0775, 0.5631, 0.5811], ["O", 0.8391, 0.9603, 0.0422], ["O", 0.1579, 0.5415, 0.7934], ["O", 0.0402, 0.547, 0.1526], ["O", 0.9382, 0.2767, 0.4022], ["O", 0.6971, 0.1116, 0.9012], ["O", 0.422, 0.3638, 0.6187], ["Hf", 0.2845, 0.7854, 0.9682], ["Si", 0.7941, 0.4643, 0.8828], ["Hf", 0.2054, 0.5552, 0.1521], ["O", 0.1493, 0.1147, 0.9073], ["O", 0.2542, 0.3805, 0.1607], ["O", 0.2768, 0.6237, 0.2956], ["O", 0.0661, 0.9545, 0.0759], ["O", 0.972, 0.4972, 0.4606], ["O", 0.9736, 0.7817, 0.2053], ["O", 0.8973, 0.1472, 0.7899], ["O", 0.4286, 0.8663, 0.0301], ["O", 0.9268, 0.485, 0.8369], ["O", 0.1752, 0.7452, 0.1007], ["Hf", 0.7258, 0.1617, 0.7185], ["Hf", 0.1168, 0.0725, 0.2154], ["Hf", 0.5232, 0.0348, 0.8696], ["Si", 0.1762, 0.3182, 0.6646], ["O", 0.1122, 0.3798, 0.9457], ["O", 0.2572, 0.2855, 0.7791], ["O", 0.2183, 0.4406, 0.5952], ["O", 0.1675, 0.665, 0.4868], ["O", 0.4493, 0.9923, 0.3769], ["O", 0.8513, 0.7172, 0.0077], ["Hf", 0.6558, 0.3486, 0.2701], ["Hf", 0.4265, 0.3252, 0.7879], ["O", 0.6383, 0.2822, 0.0545], ["O", 0.7518, 0.3242, 0.8629], ["Hf", 0.8333, 0.894, 0.2039], ["O", 0.3506, 0.0352, 0.8266], ["Si", 0.8763, 0.7454, 0.639], ["Si", 0.0957, 0.8402, 0.1622], ["O", 0.9923, 0.6706, 0.6678], ["O", 0.488, 0.2678, 0.1976], ["O", 0.7831, 0.6689, 0.5574], ["O", 0.3755, 0.5799, 0.5066]]}, "run_times": ["r²SCAN and HSE06 on the channel's crystal in our DFT code (8 atoms): 120 s on 16 vCPUs (Intel Xeon).", "melt, quench and vibrations of the glass with PET-MAD, 6 runs (108 atoms): 848 to 2,033 s each on 4 vCPUs (AMD EPYC, Intel Xeon).", "r²SCAN relaxation of the glass in our DFT code, 6 runs (108 atoms): 125 to 521 s each on 16 vCPUs (AMD EPYC, Intel Xeon).", "levels of the glass in our DFT code, once with HSE06 and twice with dielectric-dependent PBE0, 6 runs (108 atoms): 339 to 556 s each on 16 vCPUs (AMD EPYC).", "melt and quench of the insulator on the channel with PET-MAD, 10 runs (224 atoms): 1,033 to 1,814 s each on 16 vCPUs (AMD EPYC).", "r²SCAN relaxation of the stack in our DFT code, 10 runs (224 atoms): 149 to 433 s each on 16 vCPUs (AMD EPYC, Intel Xeon)."]}